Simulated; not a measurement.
{"formula": "La8ZnIn3", "space_group": "Cmc2_1", "property": "relaxed structure and formation energy", "method": {"name": "r²SCAN", "program": "dft", "known_error": "On alloys and other crystals with few anions or none in our tests, it missed measured formation enthalpies by 0.05 eV per atom and volumes by 1.5% on average. Its competing phases and elements may have used any of our builds. Put on one zero, their energies agreed within 0.13 meV per atom in nine of ten, but about one magnetic run in fifty ended in another state."}, "notes": ["A learned potential took the relaxation's first steps, and DFT finished it. No distortion of lower symmetry was looked for, except any that an order of spins or orbitals brings, so the crystal may be unstable against one.", "The hull is built from a list of measured and predicted phases of these elements, in the same method. Most of those were relaxed by a learned potential and then loosely by DFT, which in a few left the potential's cell as it was.", "The states at the Fermi level are averaged over about 0.1 eV.", "A label such as La1 counts that element's sites, in the structure's order.", "The formation energy is relative to double hcp La, hcp Zn and tetragonal In.", "Our list of phases has no other structure of this formula, so none was compared."], "values": {"formation_energy_eV_per_atom": -0.433, "energy_above_hull_meV_per_atom": 0, "cohesive_energy_eV_per_atom": 3.78, "band_gap_eV": 0.0, "states_at_fermi_level_per_eV_per_atom": 1.11, "unenhanced_sommerfeld_coefficient_mJ_per_K2_per_mol_of_atoms": 2.62, "density_g_per_cm3": 6.56, "volume_Å3_per_atom": 32.07, "magnetic_order": "none", "dimensions_of_bonding": 3, "is_polar": true, "nearest_neighbours_Å": {"La–Zn": 3.1, "La–In": 3.25}, "neighbours": {"La1": "6 In at 3.53 to 3.78 Å and 8 La at 3.56 to 3.90 Å", "La2 and La6": "1 Zn at 3.16 to 3.18 Å, 4 In at 3.25 to 3.59 Å and 6 La at 3.39 to 3.98 Å", "La3": "1 Zn at 3.12 Å, 3 In (1 at 3.29 and 2 at 3.31 Å) and 6 La (3 at 3.64, 2 at 3.90 and 1 at 3.96 Å)", "La4": "1 Zn at 3.13 Å, 8 La at 3.45 to 3.96 Å and 4 In (2 at 3.48 and 2 at 3.93 Å)", "La5": "1 Zn at 3.10 Å, 8 La at 3.39 to 3.98 Å and 4 In at 3.46 to 4.05 Å", "Zn": "7 La at 3.10 to 3.18 Å", "In1 and In2": "11 La at 3.25 to 4.05 Å"}, "lowest_mixture_of_other_formulas": [{"formula": "La3In", "space_group": "P6_3/mmc", "share_of_atoms": 0.5, "formation_energy_eV_per_atom": -0.392, "structure_is_by_analogy": true}, {"formula": "La5In3", "space_group": "I4/mcm", "share_of_atoms": 0.333, "formation_energy_eV_per_atom": -0.547, "structure_is_by_analogy": true}, {"formula": "LaZn", "space_group": "Pm-3m", "share_of_atoms": 0.167, "formation_energy_eV_per_atom": -0.329, "structure_is_from": "the Materials Project"}], "energy_above_that_mixture_meV_per_atom": 0}, "structure": {"cell": {"a": 11.133, "b": 19.484, "c": 7.096}, "sites": [["La", "4a", 0, 0.0059, 0], ["La", "4a", 0, 0.1697, 0.2364], ["La", "4a", 0, 0.3331, 0.8188], ["La", "4a", 0, 0.4718, 0.4745], ["La", "8b", 0.2145, 0.2679, 0.4753], ["La", "8b", 0.2451, 0.4142, 0.2219], ["Zn", "4a", 0, 0.3317, 0.2577], ["In", "4a", 0, 0.1672, 0.7318], ["In", "8b", 0.2491, 0.0815, 0.228]], "relaxed_in": "r²SCAN", "before_relaxation": {"source": "a guess, made by putting other elements into another crystal's structure, and relaxing or resizing it with learned potentials", "space_group": "Cmc2_1", "cell": {"a": 11.154, "b": 19.364, "c": 6.996}, "sites": [["La", "4a", 0, 0.0075, 0], ["La", "4a", 0, 0.1695, 0.2419], ["La", "4a", 0, 0.3339, 0.8346], ["La", "4a", 0, 0.4743, 0.4943], ["La", "8b", 0.2173, 0.2664, 0.4949], ["La", "8b", 0.2458, 0.4142, 0.2258], ["Zn", "4a", 0, 0.3327, 0.2714], ["In", "4a", 0, 0.168, 0.7447], ["In", "8b", 0.2496, 0.0818, 0.2409]]}}, "notes_on_the_results": {"notes": ["The La₃In in the mixture lies 6 meV per atom below a measured form, which is in space group Pm-3m (COD 1538828).", "The relaxed crystal is itself among the listed phases, one built by analogy with a form of Y₈CoIn₃.", "No lower state came from starting with parallel or opposed spins. The first, coarse run had moments, which died in the relaxation."]}, "run_times": {"relaxation_and_ground_state": ["The learned potential PET-MAD, first guess at the structure, which DFT may not use (24 atoms): 18 s on 4 vCPUs (AMD EPYC).", "r²SCAN single point (24 atoms, 12 k-points, spin-polarised): 3.5 min on 4 vCPUs (Intel Xeon).", "r²SCAN single point, 25 runs (light settings): from 16 s (24 atoms, 48 k-points) to 2.8 min (24 atoms, 48 k-points, spin-polarised) on 16 vCPUs, summing to 30 min.", "r²SCAN relaxation, 3 runs (24 atoms): from 50 s (120 k-points, 5 steps) to 5.3 min (48 k-points, spin-polarised, 12 steps) on 16 vCPUs (AMD EPYC), summing to 9.3 min.", "r²SCAN single point with band energies (24 atoms, 60 k-points, bands at 72 k-points): 78 s on 16 vCPUs (AMD EPYC).", "Together these used 11 vCPU-hours."]}}